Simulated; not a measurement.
{"material": "amorphous SiO₂/largely crystalline HfO₂ with an oxide layer of 75% B and 25% Nb", "family": "dipole layers between amorphous silica and largely crystalline hafnia", "design": {"dopant": "Nb", "codopant": "B", "share": 75}, "added_cations_1e14_per_cm2": {"B": 5.44, "Nb": 1.81}, "method": "Learned potentials made this structure. NEP89 quenched the two films, and PET-MAD relaxed them, and then, with every mass set to 25 u, melted the middle of the stack at 5000 K, held it at 3200 K for 4.5 ps, cooled it to 1400 K in 9 ps and then to 100 K, and relaxed it. r²SCAN at 500 eV (PAW, Γ point, dipole correction) then relaxed it for up to 12 steps, towards 0.12 eV/Å. Atoms tagged 0 stayed where the potentials put them, and those tagged 2 moved as one body. The undoped stacks' and crystalline oxides' values were calculated beforehand in the DFT code, with the same PAW files. A threshold shift is the vacuum step of a blank, which is the same stack with a layer of HfO₂, less this stack's.", "check_against_measurements": "This method missed its check: for six elements, differences between mean shifts were 0.32 V off, where 0.25 was allowed and predicting no change gives 0.44. That supports a large change's direction, and not its size. The other quantities are unchecked. No measured shift was compared for B. No measured shift was compared for Nb.", "limits": "There is no silicon channel, gate metal or fixed charge, and the layer was put at the interface by hand. The potentials have no explicit long-range electrostatics. PET-MAD's energies favour large dipoles more than r²SCAN's do, so it probably exaggerates differences between layers. The slab's free faces can set its gap. The melt's height is fixed by an assumed volume for each oxide, which the added thickness mostly repeats.", "note": "This is one small glass. Its step scatters from glass to glass by 0.6 to 1.2 V, depending on the layer, so only the mean of many is a prediction. A state's shares are as the DFT code divides it among the atoms, and another division would give other shares.", "zero_of_the_shifts": "The blank only adds HfO₂ to HfO₂, which should shift nothing, yet its vacuum step lies 0.26 ± 0.05 V from that of the stack with no layer, for an unknown cause. So the zero of these shifts is unsure by about that much, and those from the blank were mostly more negative than the measured ones. This layer's mean shift is negative from the blank and positive from the stack with no layer, so the calculation doesn't show which way it moves a threshold.", "threshold_shift_of_all_cells_V": {"mean": -0.099, "standard_error": 0.079, "cells": 126, "mean_from_the_stack_with_no_layer": 0.168}, "r2SCAN": {"vacuum_step_hafnia_less_silica_eV": -1.261, "slab_gap_eV": 3.72, "highest_filled_state_shares": {"O": 0.96, "Si": 0.0, "Hf": 0.04, "B": 0.0, "Nb": 0.0}, "lowest_empty_state_shares": {"O": 0.33, "Si": 0.01, "Hf": 0.01, "B": 0.02, "Nb": 0.63}, "threshold_shift_V": -0.153, "largest_force_left_eV_per_angstrom": 0.095, "dopants": {"B": {"effective_coordination_number": 2.97, "oxygen_bond_angstrom": 1.369, "share_of_its_oxygens_on_Si": 0.19, "share_of_its_oxygens_on_Hf": 0.62}, "Nb": {"effective_coordination_number": 4.48, "oxygen_bond_angstrom": 1.909, "share_of_its_oxygens_on_Si": 0.2, "share_of_its_oxygens_on_Hf": 0.7}}, "Si_O_Si_bridges": 44, "oxygens_on_one_Si": 8, "O_O_bonds": 0}, "structure_from_the_learned_potentials": {"cell_angstrom": [10.5, 10.5, 29.0], "elements": "O O O O O Si Si O Si Si Si O Si Si O O O Si O Si Si O O Si Si Si O O O O O Si O O O O O O O O Si O O O Si O O O O O O O O Si O O O Si Si O Si Si Si O Si O Si O O O O O Hf O O O Hf O Hf O O O O O O O Hf O O O Hf Hf O O O O Hf O O O O O O Hf Hf O Hf O Hf O O Hf O O Hf Hf O O Hf O Hf O Hf O Hf O Hf O O Hf O Hf O O Hf O O O O O O O Hf Hf O O O O O O B B B Nb B O Nb O O B O O O O O B", "tags": "1010110000001111001011010011000100110011101000010101110010110100101101102112222212121122122122212121111111122221112221122112111222121212212112111111111111111111111111", "positions_angstrom": [[9.99, 7.654, 10.834], [6.463, 9.793, 5.282], [8.489, 6.007, 12.222], [7.145, 3.904, 5.663], [6.711, 2.689, 13.816], [9.338, 0.861, 9.044], [5.062, 9.721, 6.12], [4.737, 3.018, 6.206], [2.286, 0.317, 6.2], [1.471, 7.931, 7.469], [6.609, 5.971, 8.556], [3.157, 4.156, 7.936], [2.228, 5.893, 11.715], [9.779, 6.09, 11.278], [1.208, 8.112, 9.02], [5.54, 4.968, 12.479], [5.326, 6.929, 8.181], [5.747, 4.28, 6.398], [2.726, 7.355, 12.223], [3.699, 2.698, 7.396], [0.431, 8.834, 10.219], [4.828, 3.705, 10.422], [3.79, 0.089, 5.564], [6.097, 4.438, 11.045], [8.681, 3.822, 6.231], [6.807, 9.943, 8.55], [9.982, 10.107, 9.862], [4.498, 9.027, 11.354], [4.597, 8.189, 6.011], [6.177, 4.528, 7.949], [0.676, 4.201, 8.575], [3.918, 2.409, 10.151], [8.748, 3.639, 7.851], [8.982, 10.395, 5.343], [0.656, 5.658, 12.028], [6.641, 5.685, 10.152], [1.889, 9.407, 6.912], [8.011, 6.479, 7.835], [9.702, 2.273, 9.773], [7.696, 0.747, 9.023], [2.148, 4.309, 9.185], [4.516, 2.015, 8.615], [1.216, 1.518, 12.38], [9.978, 0.842, 7.559], [9.97, 1.032, 5.944], [5.452, 10.163, 7.66], [8.366, 7.775, 5.52], [2.388, 2.94, 10.025], [2.732, 6.909, 7.217], [1.684, 9.392, 11.076], [0.962, 0.732, 5.336], [2.973, 10.065, 13.119], [3.8, 1.461, 11.485], [2.982, 8.938, 11.946], [9.45, 2.54, 5.584], [2.49, 1.681, 7.074], [6.646, 0.156, 12.002], [7.912, 9.303, 5.861], [6.111, 9.172, 11.457], [6.592, 9.069, 9.894], [9.066, 6.73, 6.575], [7.723, 6.989, 13.258], [4.341, 6.862, 6.871], [4.889, 5.607, 5.966], [2.77, 1.164, 12.792], [9.337, 5.275, 5.893], [9.729, 3.774, 9.128], [3.095, 2.006, 14.118], [0.046, 7.358, 6.905], [2.401, 5.626, 10.103], [9.402, 4.987, 10.141], [7.828, 9.237, 7.495], [9.617, 9.422, 22.178], [1.359, 0.412, 18.585], [3.697, 4.358, 17.846], [0.23, 0.672, 21.898], [6.948, 7.672, 23.269], [5.797, 2.422, 23.708], [4.358, 2.42, 22.188], [2.989, 9.414, 23.65], [7.2, 3.235, 11.24], [0.545, 5.923, 23.714], [4.091, 2.468, 20.114], [5.798, 5.926, 23.708], [6.734, 8.02, 12.417], [1.487, 2.676, 19.648], [6.949, 4.173, 23.274], [2.988, 5.917, 23.662], [9.284, 0.731, 17.906], [0.23, 4.17, 21.901], [9.614, 2.422, 22.18], [3.252, 7.554, 19.51], [2.952, 0.671, 21.703], [5.478, 4.17, 21.892], [2.989, 2.413, 23.667], [5.061, 2.679, 16.168], [9.616, 5.922, 22.177], [9.578, 4.106, 17.874], [0.545, 2.42, 23.718], [9.101, 2.436, 19.927], [9.183, 7.816, 18.134], [6.242, 0.687, 16.852], [5.818, 5.53, 16.616], [8.203, 4.317, 19.568], [0.008, 9.468, 18.098], [4.404, 4.473, 14.45], [0.248, 2.187, 18.205], [5.479, 7.668, 21.882], [4.36, 5.918, 22.187], [2.955, 7.658, 21.702], [8.236, 2.426, 23.646], [7.017, 8.035, 18.198], [1.465, 2.579, 16.763], [1.828, 5.854, 19.537], [1.697, 7.668, 23.287], [1.696, 4.167, 23.294], [8.205, 4.172, 21.689], [7.167, 6.108, 18.976], [6.393, 4.33, 15.091], [8.205, 0.676, 21.689], [6.946, 0.673, 23.271], [9.588, 5.695, 20.051], [3.142, 0.813, 19.44], [8.236, 9.423, 23.638], [2.834, 4.108, 19.654], [8.858, 7.85, 13.994], [8.193, 0.486, 19.622], [2.953, 4.16, 21.71], [0.546, 9.42, 23.715], [4.362, 9.419, 22.18], [4.286, 5.755, 20.066], [1.698, 0.668, 23.289], [7.887, 3.688, 16.266], [0.233, 7.673, 21.893], [0.174, 6.423, 18.51], [5.798, 9.422, 23.701], [8.237, 5.926, 23.641], [4.959, 7.425, 18.319], [8.207, 7.67, 21.686], [3.802, 9.456, 19.973], [6.379, 3.724, 18.939], [5.476, 0.672, 21.886], [9.25, 9.535, 14.811], [3.037, 3.228, 15.678], [0.729, 5.993, 16.708], [9.346, 1.847, 12.621], [7.385, 9.127, 16.469], [3.134, 4.818, 12.49], [0.102, 9.421, 16.17], [4.097, 1.136, 17.715], [5.14, 1.532, 16.912], [0.01, 1.065, 12.796], [0.722, 5.034, 15.741], [5.414, 5.247, 18.349], [4.324, 4.772, 13.133], [9.576, 9.708, 20.03], [7.484, 1.824, 12.476], [7.048, 6.024, 14.339], [10.006, 4.387, 15.505], [9.129, 4.089, 16.494], [7.7, 0.337, 14.925], [1.838, 4.692, 15.087], [6.844, 9.594, 19.303], [10.306, 10.373, 13.39], [1.441, 8.112, 18.64], [7.052, 10.425, 16.067]]}, "structure_after_r2SCAN": {"cell_angstrom": [10.5, 10.5, 29.0], "elements": "O O O O O Si Si O Si Si Si O Si Si O O O Si O Si Si O O Si Si Si O O O O O Si O O O O O O O O Si O O O Si O O O O O O O O Si O O O Si Si O Si Si Si O Si O Si O O O O O Hf O O O Hf O Hf O O O O O O O Hf O O O Hf Hf O O O O Hf O O O O O O Hf Hf O Hf O Hf O O Hf O O Hf Hf O O Hf O Hf O Hf O Hf O Hf O O Hf O Hf O O Hf O O O O O O O Hf Hf O O O O O O B B B Nb B O Nb O O B O O O O O B", "tags": "1010110000001111001011010011000100110011101000010101110010110100101101102112222212121122122122212121111111122221112221122112111222121212212112111111111111111111111111", "positions_angstrom": [[10.053, 7.686, 10.837], [6.463, 9.793, 5.282], [8.564, 6.135, 12.262], [7.145, 3.904, 5.663], [6.722, 2.881, 13.968], [9.33, 0.877, 9.042], [5.062, 9.721, 6.12], [4.737, 3.018, 6.206], [2.286, 0.317, 6.2], [1.471, 7.931, 7.469], [6.609, 5.971, 8.556], [3.157, 4.156, 7.936], [2.256, 5.935, 11.71], [9.822, 6.126, 11.281], [1.231, 8.136, 9.018], [5.567, 5.136, 12.392], [5.326, 6.929, 8.181], [5.747, 4.28, 6.398], [2.714, 7.418, 12.2], [3.699, 2.698, 7.396], [0.462, 8.879, 10.209], [4.879, 3.699, 10.437], [3.79, 0.089, 5.564], [6.15, 4.437, 11.059], [8.681, 3.822, 6.231], [6.807, 9.943, 8.55], [9.982, 10.126, 9.86], [4.532, 9.082, 11.423], [4.597, 8.189, 6.011], [6.177, 4.528, 7.949], [0.676, 4.201, 8.575], [3.944, 2.432, 10.144], [8.748, 3.639, 7.851], [8.982, 10.395, 5.343], [0.693, 5.668, 12.026], [6.71, 5.656, 10.135], [1.889, 9.407, 6.912], [8.011, 6.479, 7.835], [9.701, 2.286, 9.775], [7.694, 0.761, 8.989], [2.149, 4.325, 9.185], [4.516, 2.015, 8.615], [1.224, 1.598, 12.36], [9.978, 0.842, 7.559], [9.97, 1.032, 5.944], [5.452, 10.163, 7.66], [8.366, 7.775, 5.52], [2.417, 2.977, 10.042], [2.732, 6.909, 7.217], [1.724, 9.466, 11.044], [0.962, 0.732, 5.336], [2.95, 10.133, 13.129], [3.803, 1.455, 11.449], [2.996, 9.0, 11.95], [9.45, 2.54, 5.584], [2.49, 1.681, 7.074], [6.62, 0.271, 12.059], [7.912, 9.303, 5.861], [6.142, 9.281, 11.498], [6.59, 9.13, 9.929], [9.066, 6.73, 6.575], [7.804, 7.13, 13.287], [4.341, 6.862, 6.871], [4.889, 5.607, 5.966], [2.772, 1.222, 12.746], [9.337, 5.275, 5.893], [9.724, 3.786, 9.137], [3.131, 2.141, 14.025], [0.046, 7.358, 6.905], [2.42, 5.644, 10.099], [9.419, 5.005, 10.163], [7.828, 9.237, 7.495], [10.067, 9.971, 22.399], [1.732, 0.962, 18.799], [4.16, 4.955, 18.149], [0.679, 1.221, 22.12], [7.398, 8.22, 23.49], [6.247, 2.971, 23.929], [4.807, 2.969, 22.41], [3.439, 9.962, 23.872], [7.202, 3.221, 11.383], [0.994, 6.471, 23.935], [4.48, 2.993, 20.321], [6.247, 6.474, 23.929], [6.827, 8.155, 12.442], [1.888, 3.317, 19.717], [7.399, 4.721, 23.495], [3.437, 6.465, 23.883], [9.671, 1.232, 18.096], [0.68, 4.719, 22.123], [10.064, 2.971, 22.402], [3.708, 8.112, 19.708], [3.402, 1.219, 21.924], [5.927, 4.719, 22.113], [3.438, 2.961, 23.888], [5.044, 3.02, 16.254], [10.065, 6.471, 22.398], [9.688, 4.349, 17.97], [0.995, 2.968, 23.939], [9.567, 2.956, 20.173], [9.619, 8.372, 18.329], [6.311, 1.004, 16.588], [6.213, 5.885, 16.754], [8.62, 4.822, 19.765], [0.419, 10.015, 18.199], [4.528, 4.726, 14.442], [0.609, 2.711, 18.363], [5.928, 8.217, 22.104], [4.81, 6.467, 22.409], [3.404, 8.207, 21.924], [8.686, 2.974, 23.867], [7.478, 8.562, 18.351], [1.718, 2.928, 16.79], [2.29, 6.47, 19.817], [2.147, 8.216, 23.509], [2.145, 4.716, 23.515], [8.655, 4.721, 21.91], [7.654, 6.642, 19.089], [6.488, 4.554, 15.257], [8.654, 1.225, 21.91], [7.396, 1.221, 23.493], [10.053, 6.19, 20.219], [3.513, 1.34, 19.685], [8.686, 9.971, 23.86], [3.273, 4.681, 19.895], [8.9, 7.982, 14.118], [8.663, 1.008, 19.855], [3.402, 4.708, 21.931], [0.996, 9.968, 23.936], [4.812, 9.967, 22.401], [4.761, 6.345, 20.302], [2.147, 1.217, 23.511], [8.112, 3.924, 16.23], [0.683, 8.221, 22.115], [0.647, 7.013, 18.773], [6.247, 9.971, 23.923], [8.687, 6.475, 23.862], [5.421, 7.947, 18.48], [8.657, 8.219, 21.908], [4.23, 9.999, 20.206], [6.789, 4.28, 19.194], [5.925, 1.221, 22.108], [9.403, 9.658, 14.925], [3.112, 3.471, 15.475], [1.064, 6.216, 17.071], [9.369, 1.93, 12.681], [7.725, 9.572, 16.51], [3.182, 4.901, 12.522], [0.309, 9.827, 16.266], [4.45, 1.471, 17.952], [5.271, 1.844, 16.944], [0.024, 1.144, 12.812], [0.942, 5.405, 15.973], [5.84, 5.802, 18.525], [4.413, 4.948, 13.106], [10.044, 10.233, 20.226], [7.496, 1.873, 12.717], [7.06, 6.146, 14.3], [10.181, 4.894, 15.685], [9.295, 4.416, 16.596], [7.851, 0.541, 14.731], [1.995, 5.082, 15.204], [7.31, 10.142, 19.418], [10.364, 10.452, 13.421], [1.911, 8.685, 18.754], [7.223, 10.765, 15.938]]}, "run_times": ["melt and quench of 2 cells with the learned potential PET-MAD, 64 runs (166 atoms): 2,622 to 7,358 s each on 4 vCPUs (AMD EPYC, Intel Xeon).", "r²SCAN relaxation, 128 runs (166 atoms): 108 to 1,376 s each on 16 vCPUs (AMD EPYC, Intel Xeon).", "HSE06 single point, 4 runs (166 atoms): 600 to 848 s each on 16 vCPUs (AMD EPYC, Intel Xeon)."]}